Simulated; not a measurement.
{"formula": "HfPd7Sb2", "space_group": "I4/mmm", "property": "orbital make-up of the electronic states", "method": {"name": "r²SCAN, with Löwdin's projections of the states", "program": "our DFT code", "known_error": "In our tests on 61 crystals, our DFT code and VASP agreed within 0.05 eV on a centre and 1 point on a share nine times in ten, but another choice of orbitals often changes a share by 10 to 60% of itself, and typically moves a centre by 0.1 eV, or by 0.3 for an early metal's d and 0.7 for a metal's p."}, "notes": ["Our DFT code projects the states on free atoms' orbitals, made orthogonal by Löwdin's method, and our own script averages over energy, so counts and shares are approximate.", "A shell's centre is the mean energy of the middle 80% of its filled states, over all its element's atoms, and its marks are the means around their 10% and 90% points. Its count includes its share of the bonds, so a formally empty shell has one too.", "Energies are from the Fermi level, and states are counted down to −12 eV, or −17 for Hf 5d, Sb 5s and Sb 5p. A shell may have gaps between its marks, so its centre is a mean and needn't be a level. Weight in a distant band can pull a mark far out, and the centre too.", "Densities of states are of both spins, and are converged to about 5%, except beside narrow peaks and in dips. Those at the Fermi level are averaged over about 0.1 eV, so beside a steep edge they take in its tail.", "The rest of the states lies in shells that aren't named, such as most elements' outer s, or in no orbital, as between the atoms. Most metals' empty p shells aren't projected on, so their neighbours' counts and shares take in part of that weight.", "These states are calculated without spin–orbit coupling, which would split Hf 5d and Sb 5p."], "values": {"filled_shells": {"Hf 5d": {"electrons_per_atom": 2.7, "centre_eV": -3.65, "lower_mark_eV": -5.7, "upper_mark_eV": -0.9}, "Pd 4d": {"electrons_per_atom": 9.3, "centre_eV": -3.59, "lower_mark_eV": -5.4, "upper_mark_eV": -2.0}, "Sb 5s": {"electrons_per_atom": 1.6, "centre_eV": -10.31, "lower_mark_eV": -11.3, "upper_mark_eV": -3.3}, "Sb 5p": {"electrons_per_atom": 3.3, "centre_eV": -4.23, "lower_mark_eV": -6.1, "upper_mark_eV": -0.9}}, "states_at_the_fermi_level_per_eV_per_atom": 0.31, "mean_states_per_eV_per_atom_in_ranges_from_the_fermi_level": {"−1.5 to 0 eV": 0.36, "−0.3 to 0 eV": 0.23, "0 to 0.3 eV": 0.33, "0 to 1.5 eV": 0.5}, "shares_at_the_fermi_level_percent": {"Pd 4d": 43, "Sb 5p": 35, "Hf 5d": 6, "Sb 5s": 2, "the rest": 14}, "states_at_the_fermi_level_per_eV_per_atom_of_its_element": {"Hf 5d": 0.18, "Pd 4d": 0.19, "Sb 5s": 0.029, "Sb 5p": 0.53}}, "structure": {"cell": {"a": 4.008, "c": 22.281}, "sites": [["Hf", "2a", 0, 0, 0], ["Pd", "2b", 0, 0, 0.5], ["Pd", "4d", 0, 0.5, 0.25], ["Pd", "8g", 0, 0.5, 0.088], ["Sb", "4e", 0, 0, 0.3313]], "relaxed_in": "r²SCAN", "starting_structure": "a calculated one from the Alexandria database"}, "ground_state": {"method": "r²SCAN", "program": "our DFT code", "energy_above_hull_meV_per_atom": 30, "magnetic_order": "none"}, "notes_on_the_results": {"notes": ["Within 1.5 eV of the Fermi level the density of states, per eV and atom and averaged over about 0.1 eV, is highest (0.73) at +0.90 eV. Within 1.5 eV of the Fermi level it is lowest (0.18) at −0.25 eV."]}, "run_times": {"this_property": ["Our DFT code, r²SCAN single point with density of states (10 atoms, 9×9×9 k-mesh, 17×17×17 k-mesh for the density of states): 34 s on 16 vCPUs (AMD EPYC)."]}}